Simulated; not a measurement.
{"series": "Wet etching by peracetic acid, as an oxidant, with 3 further water molecules: Si(GeH₃)–GeH₃, with OH or F on the centre", "what_changes": "the number of F groups on the centre", "about": "These values are gathered from the members' own records, and the series may have further members that aren't given here. A pair of members is compared in the methods that have both. The methods disagree on it if two put it in opposite orders, each by more than any stated margin, and it's otherwise too close to tell if one is within that margin. Signs are counted likewise. A percentage is null where the mean size is within the margin. Agreement between methods doesn't show that they're right.", "quantities": [{"quantity": "the free-energy barrier at 25 °C, in kJ/mol, as the largest rise from the separate reactants, their complex or an intermediate", "methods_and_checks": ["Each cluster is a free molecule, whose name gives the bond that breaks after a dash, or as atoms 1 and 2 of its SMILES, and one step's rate isn't a film's etch rate. The functionals' values are def2-TZVPD single points by PySCF 2.15.1, in SMD water unless another continuum is named, on B3LYP-D4's structures, which a learned potential proposed, and with B3LYP-D4's vibrations. Any CCSD(T) is Psi4 1.11's DLPNO, with MP2's correction to the basis limit and ωB97M-V's solvation. The separate reactants are the cluster alone, and the etchant with its waters, each at 1 mol/L but for water, which is pure. Every method's barrier is along the path whose top is the lowest found by ωB97M-V, though it may start from a minimum beside that path, and every method's highest free energy is on that same path, which needn't be the lowest by the other methods. These calculations missed their check against measurements. ωB97M-V's barriers are 13 kJ/mol (17%) off on average for molecules in water, and order 49 of 53 clearly different pairs rightly, but its differences are about as far off as the measured ones are large. Against films' etch rates it's 27 kJ/mol (30%) off for Si, Ge and their compounds, and 44 (54%) too low for metals' oxides. It orders only 24 of 35 clear pairs of films rightly, and wrongly makes nitride faster than silica in dilute HF, and Ge slower than Si in H₂O₂.", "In our oxidations by peroxides, ωB97M-V is on average 14 kJ/mol (about 12% of the barrier) above CCSD(T) at 100 highest saddles whose O–O is over 1.7 Å, by up to 49, but on average level with it at 292 shorter ones. So a barrier with a long O–O is probably too high, and its choice between two mechanisms with unlike O–O lengths is unreliable.", "The products' complex is the lowest oxidised form that was found, which may lie further steps beyond the last saddle."], "members": [{"member": "Si(GeH₃)(OH)₂–GeH₃", "note": "Oxidation in several steps.", "ωB97M-V": 73.5, "PBE0-D3(BJ)": 67.8, "r²SCAN-D4": 55.9, "LC-ωPBE-D3(BJ)": 85.7, "ωB97M-V in C-PCM": 85.2}, {"member": "Si(GeH₃)(OH)F–GeH₃", "note": "Oxidation in several steps.", "ωB97M-V": 65.6, "PBE0-D3(BJ)": 54.5, "r²SCAN-D4": 35.2, "LC-ωPBE-D3(BJ)": 83.6, "ωB97M-V in C-PCM": 70.0}], "agreement": {"margin": 4.0, "all methods": {"on_each_member's_sign": {"agree": 2, "disagree": 0}, "on_each_pair's_order": {"agree": 0, "disagree": 0, "too_close_to_tell": 1}}, "PBE0-D3(BJ) against ωB97M-V": {"on_each_member's_sign": {"agree": 2, "disagree": 0}, "on_each_pair's_order": {"agree": 1, "disagree": 0}, "mean_difference": -8.4, "mean_absolute_difference_as_percent_of_the_mean_size": 12.1, "mean_absolute_difference_in_changes_between_members_as_percent_of_their_mean_size": 68.4}, "r²SCAN-D4 against ωB97M-V": {"on_each_member's_sign": {"agree": 2, "disagree": 0}, "on_each_pair's_order": {"agree": 1, "disagree": 0}, "mean_difference": -24.0, "mean_absolute_difference_as_percent_of_the_mean_size": 34.5, "mean_absolute_difference_in_changes_between_members_as_percent_of_their_mean_size": 162.0}, "LC-ωPBE-D3(BJ) against ωB97M-V": {"on_each_member's_sign": {"agree": 2, "disagree": 0}, "on_each_pair's_order": {"agree": 0, "disagree": 0, "too_close_to_tell": 1}, "mean_difference": 15.1, "mean_absolute_difference_as_percent_of_the_mean_size": 21.7, "mean_absolute_difference_in_changes_between_members_as_percent_of_their_mean_size": 73.4}, "ωB97M-V in C-PCM against ωB97M-V": {"on_each_member's_sign": {"agree": 2, "disagree": 0}, "on_each_pair's_order": {"agree": 1, "disagree": 0}, "mean_difference": 8.05, "mean_absolute_difference_as_percent_of_the_mean_size": 11.6, "mean_absolute_difference_in_changes_between_members_as_percent_of_their_mean_size": 92.4}}}, {"quantity": "the path's highest free energy above the separate reactants at 25 °C, in kJ/mol", "methods_and_checks": ["Each cluster is a free molecule, whose name gives the bond that breaks after a dash, or as atoms 1 and 2 of its SMILES, and one step's rate isn't a film's etch rate. The functionals' values are def2-TZVPD single points by PySCF 2.15.1, in SMD water unless another continuum is named, on B3LYP-D4's structures, which a learned potential proposed, and with B3LYP-D4's vibrations. Any CCSD(T) is Psi4 1.11's DLPNO, with MP2's correction to the basis limit and ωB97M-V's solvation. The separate reactants are the cluster alone, and the etchant with its waters, each at 1 mol/L but for water, which is pure. Every method's barrier is along the path whose top is the lowest found by ωB97M-V, though it may start from a minimum beside that path, and every method's highest free energy is on that same path, which needn't be the lowest by the other methods. These calculations missed their check against measurements. ωB97M-V's barriers are 13 kJ/mol (17%) off on average for molecules in water, and order 49 of 53 clearly different pairs rightly, but its differences are about as far off as the measured ones are large. Against films' etch rates it's 27 kJ/mol (30%) off for Si, Ge and their compounds, and 44 (54%) too low for metals' oxides. It orders only 24 of 35 clear pairs of films rightly, and wrongly makes nitride faster than silica in dilute HF, and Ge slower than Si in H₂O₂.", "In our oxidations by peroxides, ωB97M-V is on average 14 kJ/mol (about 12% of the barrier) above CCSD(T) at 100 highest saddles whose O–O is over 1.7 Å, by up to 49, but on average level with it at 292 shorter ones. So a barrier with a long O–O is probably too high, and its choice between two mechanisms with unlike O–O lengths is unreliable.", "The products' complex is the lowest oxidised form that was found, which may lie further steps beyond the last saddle."], "members": [{"member": "Si(GeH₃)(OH)₂–GeH₃", "ωB97M-V": 73.5, "PBE0-D3(BJ)": 67.8, "r²SCAN-D4": 55.9, "LC-ωPBE-D3(BJ)": 85.7, "ωB97M-V in C-PCM": 85.2}, {"member": "Si(GeH₃)(OH)F–GeH₃", "ωB97M-V": 65.6, "PBE0-D3(BJ)": 54.5, "r²SCAN-D4": 35.2, "LC-ωPBE-D3(BJ)": 83.6, "ωB97M-V in C-PCM": 70.0}], "agreement": {"margin": 4.0, "all methods": {"on_each_member's_sign": {"agree": 2, "disagree": 0}, "on_each_pair's_order": {"agree": 0, "disagree": 0, "too_close_to_tell": 1}}, "PBE0-D3(BJ) against ωB97M-V": {"on_each_member's_sign": {"agree": 2, "disagree": 0}, "on_each_pair's_order": {"agree": 1, "disagree": 0}, "mean_difference": -8.4, "mean_absolute_difference_as_percent_of_the_mean_size": 12.1, "mean_absolute_difference_in_changes_between_members_as_percent_of_their_mean_size": 68.4}, "r²SCAN-D4 against ωB97M-V": {"on_each_member's_sign": {"agree": 2, "disagree": 0}, "on_each_pair's_order": {"agree": 1, "disagree": 0}, "mean_difference": -24.0, "mean_absolute_difference_as_percent_of_the_mean_size": 34.5, "mean_absolute_difference_in_changes_between_members_as_percent_of_their_mean_size": 162.0}, "LC-ωPBE-D3(BJ) against ωB97M-V": {"on_each_member's_sign": {"agree": 2, "disagree": 0}, "on_each_pair's_order": {"agree": 0, "disagree": 0, "too_close_to_tell": 1}, "mean_difference": 15.1, "mean_absolute_difference_as_percent_of_the_mean_size": 21.7, "mean_absolute_difference_in_changes_between_members_as_percent_of_their_mean_size": 73.4}, "ωB97M-V in C-PCM against ωB97M-V": {"on_each_member's_sign": {"agree": 2, "disagree": 0}, "on_each_pair's_order": {"agree": 1, "disagree": 0}, "mean_difference": 8.05, "mean_absolute_difference_as_percent_of_the_mean_size": 11.6, "mean_absolute_difference_in_changes_between_members_as_percent_of_their_mean_size": 92.4}}}, {"quantity": "the free energy of the whole reaction with the neutral reagent, between separate molecules with no explicit water at 25 °C, in kJ/mol", "methods_and_checks": ["Each cluster is a free molecule, whose name gives the bond that breaks after a dash, or as atoms 1 and 2 of its SMILES, and one step's rate isn't a film's etch rate. The functionals' values are def2-TZVPD single points by PySCF 2.15.1, in SMD water unless another continuum is named, on B3LYP-D4's structures, which a learned potential proposed, and with B3LYP-D4's vibrations. Any CCSD(T) is Psi4 1.11's DLPNO, with MP2's correction to the basis limit and ωB97M-V's solvation. The separate reactants are the cluster alone, and the etchant with its waters, each at 1 mol/L but for water, which is pure.", "Against eight measured equilibria, ωB97M-V's net reactions are 28 kJ/mol (109%) too favourable for the four in which HF replaces a borate's OH, and 6 (47%) off on average for the rest."], "members": [{"member": "Si(GeH₃)(OH)₂–GeH₃", "ωB97M-V": -473.5, "PBE0-D3(BJ)": -450.2, "r²SCAN-D4": -455.8, "LC-ωPBE-D3(BJ)": -467.8, "CCSD(T)": -477.5, "ωB97M-V in C-PCM": -468.7}, {"member": "Si(GeH₃)(OH)F–GeH₃", "ωB97M-V": -478.2, "PBE0-D3(BJ)": -454.7, "r²SCAN-D4": -459.7, "LC-ωPBE-D3(BJ)": -473.2, "CCSD(T)": -482.7, "ωB97M-V in C-PCM": -473.3}], "agreement": {"margin": 4.0, "all methods": {"on_each_member's_sign": {"agree": 2, "disagree": 0}, "on_each_pair's_order": {"agree": 0, "disagree": 0, "too_close_to_tell": 1}}, "PBE0-D3(BJ) against ωB97M-V": {"on_each_member's_sign": {"agree": 2, "disagree": 0}, "on_each_pair's_order": {"agree": 1, "disagree": 0}, "mean_difference": 23.4, "mean_absolute_difference_as_percent_of_the_mean_size": 4.9, "mean_absolute_difference_in_changes_between_members_as_percent_of_their_mean_size": 4.3}, "r²SCAN-D4 against ωB97M-V": {"on_each_member's_sign": {"agree": 2, "disagree": 0}, "on_each_pair's_order": {"agree": 0, "disagree": 0, "too_close_to_tell": 1}, "mean_difference": 18.1, "mean_absolute_difference_as_percent_of_the_mean_size": 3.8, "mean_absolute_difference_in_changes_between_members_as_percent_of_their_mean_size": 17.0}, "LC-ωPBE-D3(BJ) against ωB97M-V": {"on_each_member's_sign": {"agree": 2, "disagree": 0}, "on_each_pair's_order": {"agree": 1, "disagree": 0}, "mean_difference": 5.35, "mean_absolute_difference_as_percent_of_the_mean_size": 1.1, "mean_absolute_difference_in_changes_between_members_as_percent_of_their_mean_size": 14.9}, "CCSD(T) against ωB97M-V": {"on_each_member's_sign": {"agree": 2, "disagree": 0}, "on_each_pair's_order": {"agree": 1, "disagree": 0}, "mean_difference": -4.25, "mean_absolute_difference_as_percent_of_the_mean_size": 0.9, "mean_absolute_difference_in_changes_between_members_as_percent_of_their_mean_size": 10.6}, "ωB97M-V in C-PCM against ωB97M-V": {"on_each_member's_sign": {"agree": 2, "disagree": 0}, "on_each_pair's_order": {"agree": 1, "disagree": 0}, "mean_difference": 4.85, "mean_absolute_difference_as_percent_of_the_mean_size": 1.0, "mean_absolute_difference_in_changes_between_members_as_percent_of_their_mean_size": 2.1}}}]}